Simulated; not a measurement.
{"formula": "Ti3Ni4Bi2Sb2", "space_group": "I-42m", "property": "Pockels effect", "method": {"name": "r²SCAN perturbation theory for χ⁽²⁾, the Raman tensors, the Born charges and the vibrations at Γ, in a clamped cell at 0 K and at low optical frequency", "program": "The DFT code, with our own scripts for combining those by Veithen, Gonze and Ghosez's formula", "known_error": "In our tests on three crystals whose gaps in r²SCAN are under 1.5 eV, CdSe's r was 0.9 times the measured one, GaAs's 1.4 times, and CuCl's had the wrong sign."}, "notes": ["r is in Voigt's notation, with x, y and z along a, b and c. Symmetry gives the entries that aren't listed, and all change sign in the inverted crystal.", "Each largest value is over all polarisations of the light and directions of the field. The field's sense, which isn't given, is the one that makes r positive, and its parts' signs follow that.", "A field E changes the refractive index n by −n³rE/2.", "If spin–orbit coupling, which this response leaves out, makes the real gap narrower than r²SCAN's is without it, the electrons' response is probably larger, and if it closes or inverts the gap these values don't hold.", "The tests that give the known error had no compound of Bi."], "caution": "The crystal's structure or ground state is in some doubt; see the notes after the results.", "values": {"largest_r_pm_per_V": 0.5, "largest_n3r_pm_per_V": 49.7, "largest_n3r_over_the_permittivity_along_the_field_pm_per_V": 1.85, "of_the_largest_r": {"light_polarised": "at θ = 53° from z and φ = 45° from x", "field": "at θ = 59° from z and φ = 45° from x", "electrons_part_pm_per_V": 1.06, "ions_part_pm_per_V": -0.56, "clamped_permittivity_along_the_field": 26.8, "vibrations_that_give_most": [{"frequency_cm-1": 250, "part_pm_per_V": -0.3, "kinetic_energy": "65% on Ti and 29% on Ni"}, {"frequency_cm-1": 271, "part_pm_per_V": -0.11, "kinetic_energy": "53% on Ti and 39% on Ni"}, {"frequency_cm-1": 224, "part_pm_per_V": -0.07, "kinetic_energy": "52% on Ni and 42% on Ti"}]}, "r_pm_per_V": {"r41": 0.44, "r63": 0.41}, "electrons_parts_pm_per_V": {"r41": 0.91, "r63": 0.92}, "ions_parts_pm_per_V": {"r41": -0.47, "r63": -0.52}, "refractive_indices_for_light_polarised": {"across c": 4.625, "along c": 4.649}}, "structure": {"cell": {"a": 5.929, "c": 11.845}, "sites": [["Ti", "2a", 0, 0, 0], ["Ti", "4d", 0, 0.5, 0.25], ["Ni", "8i", 0.2351, 0.2351, 0.134], ["Bi", "4c", 0, 0.5, 0], ["Sb", "4e", 0, 0, 0.2635]], "relaxed_in": "r²SCAN", "starting_structure": "a calculated one from the Open Quantum Materials Database"}, "ground_state": {"method": "r²SCAN", "program": "dft", "energy_above_hull_meV_per_atom": 0, "magnetic_order": "none"}, "notes_on_the_results": {"notes": ["The electrons' response keeps r²SCAN's own gap, which is about 0.6 eV on its k-mesh, though a mesh can miss the band edges. The cell is clamped, as above its acoustic resonances, so the part that a piezoelectric strain adds is left out.", "The product n³r is largest for about the same light and field as r.", "The ratio of n³r to the clamped permittivity along the field is largest for about the same light and field as r.", "The remaining notes are on the crystal's structure and ground state.", "Without spin–orbit coupling, a narrow gap in r²SCAN of a compound of Sb, Te, Hg or Tl can be too wide as well as too narrow."]}, "run_times": {"this_property": ["r²SCAN DFPT Raman tensors and χ⁽²⁾ with their ground state (11 atoms, 4×4×4 k-mesh, further k-points of its own for the field's response): 2.0 min on 16 vCPUs (AMD EPYC).", "r²SCAN DFPT Γ-point phonons, permittivity and Born charges with their ground state (11 atoms, 147 k-points, further k-points of its own for the field's response): 60 s on 16 vCPUs (AMD EPYC).", "Together these used 48 vCPU-minutes."]}}